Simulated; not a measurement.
{"formula": "Ni3S2", "space_group": "R32", "property": "the elastic constants, and the bulk, shear and Young's moduli, in a hybrid", "method": {"name": "small strains in a hybrid, starting from the crystal as relaxed in PBE0", "program": "dft", "run_in": "PBE0", "as_run": ["The DFT code strained the relaxed crystal in PBE0. Its stresses are corrected for a coarse k-mesh by runs of r²SCAN. r²SCAN has next to no gap there, so that correction is rough. With unscreened exchange a metal's shear constants may be further off."], "in_general": "The crystal is strained slightly along each independent direction, in the hybrid that relaxed it and its own magnetic order. Each cell's atoms are relaxed on a coarse k-mesh, and r²SCAN's change of stress on a fine one corrects for that, except in a magnetic or correlated insulator, or where a strain nearly closes r²SCAN's gap. The moduli are Hill's means at 0 K. The DFT code relaxes the crystal and each strained cell's atoms, and gives the stresses. Our own scripts combine them and fit the constants.", "caveats": ["Those differ slightly, which adds to the error of any difference between the runs, and can by itself fail a check."]}, "caution": "Some of these results are doubtful; see the notes after them.", "values": {"bulk_modulus_in_GPa": 126, "shear_modulus_in_GPa": 64, "Young's_modulus_in_GPa": 164}, "structure": {"cell": {"a": 5.671, "c": 7.04}, "sites": [["Ni", "9d", 0.7454, 0, 0], ["S", "6c", 0, 0, 0.2404]], "relaxed_in": "PBE0", "starting_structure": "a measured one from the Crystallography Open Database"}, "notes_on_the_results": {"notes": ["The DFT code strained the relaxed crystal in PBE0. Its stresses are corrected for a coarse k-mesh by runs of r²SCAN. r²SCAN has next to no gap there, so that correction is rough. With unscreened exchange a metal's shear constants may be further off.", "Elastic constants in GPa (atoms relaxed under strains of about 2%, x along a and y in the plane of a and b): C₁₁ = 221, C₁₂ = 111, C₁₃ = 66.8, C₃₃ = 211, C₄₄ = 67.9, C₁₄ = 10.1.", "A polycrystal, by Hill's mean: bulk modulus 126 GPa, shear modulus 64.1 GPa, Young's modulus 164 GPa, Poisson's ratio 0.28.", "With 256 k-points on the coarse mesh in place of 216, the bulk and shear moduli are 128 and 64.3 GPa, and single strains' stiffnesses move by up to 4%.", "Held at the hybrid's lattice and not its own, and with its atoms relaxed, r²SCAN gives a bulk modulus of 142 GPa and a shear modulus of 63.0 GPa."], "on_the_method": {"caveats": ["With 256 k-points on the coarse mesh in place of 216, the bulk and shear moduli are 128 and 64.3 GPa, and single strains' stiffnesses move by up to 4%."]}}, "run_times": {"this_calculation": ["r²SCAN relaxation in a fixed cell for the elastic constants, 5 runs (5 atoms, 17×17×17 k-mesh): from 56 s to 2.6 min (both of those: 5 steps) on 16 vCPUs (AMD EPYC), summing to 9.2 min.", "PBE0 relaxation in a fixed cell for the elastic constants, 4 runs (5 atoms, 6×6×6 k-mesh): from 2.5 min to 4.8 min (both of those: 5 steps) on 16 vCPUs, summing to 16 min.", "r²SCAN single point for the elastic constants, 8 runs (5 atoms): from 5 s (6×6×6 k-mesh) to 6 s (256 k-points) on 4 vCPUs (AMD EPYC), summing to 46 s.", "r²SCAN single point for the elastic constants, 4 runs (5 atoms, 17×17×17 k-mesh): 22 to 48 s each on 16 vCPUs, summing to 2.1 min.", "PBE0 single point for the elastic constants, 4 runs (5 atoms, 256 k-points): 44 s to 2.0 min each on 16 vCPUs, summing to 5.5 min.", "Together these used 8.7 vCPU-hours."]}}